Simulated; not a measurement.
{"formula": "TiPdZnAl", "space_group": "F-43m", "property": "relaxed structure and formation energy", "method": {"name": "r²SCAN", "program": "dft", "known_error": "On alloys and other crystals with few anions or none in our tests, it missed measured formation enthalpies by 0.05 eV per atom and volumes by 1.5% on average. Its competing phases and elements may have used any of our builds. Put on one zero, their energies agreed within 0.13 meV per atom in nine of ten, but about one magnetic run in fifty ended in another state."}, "notes": ["A learned potential took the relaxation's first steps, and DFT finished it. No distortion of lower symmetry was looked for, except any that an order of spins or orbitals brings, so the crystal may be unstable against one.", "The hull is built from a list of measured and predicted phases of these elements, in the same method. Most of those were relaxed by a learned potential and then loosely by DFT, which in a few left the potential's cell as it was.", "In our tests the cohesive energies of 22 transition metals missed by 0.4 eV per atom on average, and a compound carries its elements' errors in proportion.", "The states at the Fermi level are averaged over about 0.1 eV.", "Our list of phases has no other structure of this formula, so none was compared."], "structure": {"cell": {"a": 6.191}, "sites": [["Ti", "4a", 0, 0, 0], ["Pd", "4c", 0.25, 0.25, 0.25], ["Zn", "4d", 0.75, 0.75, 0.75], ["Al", "4b", 0.5, 0.5, 0.5]], "relaxed_in": "r²SCAN", "before_relaxation": {"source": "a calculated one from the Alexandria database", "space_group": "F-43m", "cell": {"a": 6.237}, "sites": [["Ti", "4a", 0, 0, 0], ["Pd", "4c", 0.25, 0.25, 0.25], ["Zn", "4d", 0.75, 0.75, 0.75], ["Al", "4b", 0.5, 0.5, 0.5]]}}, "values": {"formation_energy_eV_per_atom": -0.529, "energy_above_hull_meV_per_atom": 71, "cohesive_energy_eV_per_atom": 3.99, "band_gap_eV": 0.0, "states_at_fermi_level_per_eV_per_atom": 0.45, "unenhanced_sommerfeld_coefficient_mJ_per_K2_per_mol_of_atoms": 1.07, "density_g_per_cm3": 6.9, "volume_Å3_per_atom": 14.83, "magnetic_order": "none", "dimensions_of_bonding": 3, "is_polar": false, "nearest_neighbours_Å": {"Pd–Al": 2.68, "Ti–Pd": 2.68, "Ti–Zn": 2.68}, "neighbours": {"Ti": "4 Zn at 2.68 Å, 4 Pd at 2.68 Å and 6 Al at 3.10 Å", "Pd": "4 Ti at 2.68 Å, 4 Al at 2.68 Å and 6 Zn at 3.10 Å", "Zn": "4 Ti at 2.68 Å, 4 Al at 2.68 Å and 6 Pd at 3.10 Å", "Al": "4 Pd at 2.68 Å, 4 Zn at 2.68 Å and 6 Ti at 3.10 Å"}, "lowest_mixture_of_other_formulas": [{"formula": "TiZn2", "space_group": "P6_3/mmc", "share_of_atoms": 0.375, "formation_energy_eV_per_atom": -0.29, "structure_is_from": "the Materials Project"}, {"formula": "TiPdAl", "space_group": "P6_3/mmc", "share_of_atoms": 0.375, "formation_energy_eV_per_atom": -0.691, "structure_is_by_analogy": true}, {"formula": "PdAl", "space_group": "P2_13", "share_of_atoms": 0.25, "formation_energy_eV_per_atom": -0.926, "structure_is_from": "the Materials Project"}], "energy_above_that_mixture_meV_per_atom": 71}, "notes_on_the_results": {"notes": ["The formation energy is relative to ω-Ti (lower in r²SCAN than its usual form), fcc Pd (ferromagnetic in r²SCAN, unlike the real metal; the moments lower that metal by about 10 meV per Pd atom), hcp Zn and fcc Al.", "No lower state came from starting with parallel or opposed spins."]}, "run_times": {"relaxation_and_ground_state": ["The learned potential PET-MAD, first guess at the structure, which DFT may not use (4 atoms): 12 s on 4 vCPUs (AMD EPYC).", "r²SCAN single point, 7 runs: from 4 s (4 atoms, 8×8×8 k-mesh, spin-polarised, light settings) to 13 s (8 atoms, 256 k-points, spin-polarised, light settings) on 4 vCPUs (AMD EPYC), summing to 51 s.", "r²SCAN relaxation, 2 runs (4 atoms): 9 s (9×9×9 k-mesh, 5 steps) and 17 s (15×15×15 k-mesh, 4 steps) on 4 vCPUs (AMD EPYC).", "r²SCAN single point with band energies (4 atoms, 9×9×9 k-mesh, bands at 132 k-points): 7 s on 4 vCPUs (AMD EPYC).", "Together these used 6.4 vCPU-minutes."]}}